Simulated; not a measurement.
{"subject": "Diffusion of one In adatom on Os(0001)", "series": ["Adatoms on Os(0001), in which the adatom changes", "In adatoms on metals' close-packed faces, in which the substrate's metal changes"], "substrate": "The cell has Os₆₄ and one adatom, in 10.92 × 10.92 Å at 60°, and is 22.0 Å high. It was cut from the hcp crystal (a = 2.731 Å in r²SCAN+rVV10, and r²SCAN+rVV10's c/a of 1.578), with close-packed rows along x, and its lowest 32 atoms are held. The clean slab was relaxed in each semilocal method, also from one random shake, which found nothing lower by over 0.02 eV. No other reconstruction was tried, whatever the real face does.", "method": {"r²SCAN+rVV10": "Plane-wave PAW in the DFT code, with a cutoff of 570 eV (the middle of a smooth one), 3 × 3 k-points centred on Γ, Gaussian smearing of 0.15 eV extrapolated to zero, and a dipole correction. Sites and saddles were run without spin, unless a test of each found a lower magnetic state. Each site and saddle is converged to 0.03 eV/Å on DFT's own forces, and each saddle's DFT curvature along its path is negative or nearly zero, unless a doubt says otherwise. Forces had an SCF tolerance of 1e-6 eV an atom, which is looser than the default. Each energy had the default, and the program's search for lower electronic states.", "PBEsol": "Converged in the same way at its own lattice constant (-0.1%), with a cutoff of 420 eV. Its points began at r²SCAN+rVV10's, and it had no search of its own for other sites or paths.", "RPBE": "Converged in the same way at its own lattice constant (+1.2%), with a cutoff of 420 eV. Its points began at r²SCAN+rVV10's, and it had no search of its own for other sites or paths.", "search": "The learned potential PET-MAD-S v1.6.0, corrected to this case's 17 r²SCAN+rVV10 points, proposed the structures. From 6 unlike places it found 2 sites and traced 2 paths between sites, and 4 exchanges with one surface atom, of which DFT followed the lowest if it came within about 0.6 eV of the hops. Every energy here is DFT's, but which sites a saddle joins, and the stability of each point in other directions, rest on that corrected potential. An exchange that DFT didn't follow can still end far below the adatom's lowest site.", "left_out": "The energies have no zero-point or thermal part, and no spin–orbit coupling. The cell is neutral, and the surface has no defects but those named."}, "known_errors": ["Against 87 measured barriers on flat faces, mostly of metals, r²SCAN+rVV10's median error is 26% (0.08 eV), more often too high than too low, which misses our mark of 20%. Between cases that share an adatom or a substrate and differ by over 0.1 eV, it has the right order in 169 of 186 pairs, with a mean error of 47% of the mean difference. The measurements have errors too, and those of different laboratories sometimes differ severalfold. On the 67 that all three have, the median errors are 25% in r²SCAN+rVV10, 26% in PBEsol and 19% in RPBE.", "Against 26 measured adsorption energies of metal atoms, nearly all on metals, r²SCAN+rVV10's median error is 26% (0.53 eV; always guessing the measured median gives 15%), and it binds too strongly in 21. That misses our mark of 10%.", "A harder search from other starts, begun on another potential, was made for 24 random cases of this sort. It changed none of 31 barriers by over 0.03 eV, and 2 more had a value in only one of the searches. Rearranged structures are only met by chance, and it met one over 0.1 eV below the usual search's lowest in 1 of those cases. In one its lowest site was 1.6 eV (20%) higher.", "In 15 random cases on flat metals, two more layers with a finer k-mesh and more vacuum changed barriers by a mean of 0.01 eV (2% of their mean size) and at most 0.03 eV, and adsorption energies by a mean of 0.04 eV (1% or less of their mean size) and at most 0.14 eV. In 1 case the larger cell gave no barrier. In one more the two cells' lowest sites were unlike structures, 2.8 eV apart.", "In 11 random cases on flat metals, a wider cell changed barriers by a mean of 0.01 eV (3% of their mean size) and at most 0.07 eV, and adsorption energies by a mean of 0.04 eV (1% of their mean size) and at most 0.11 eV. In one more the two cells' lowest sites were unlike structures, 1.1 eV apart."], "meanings": "An adsorption energy is from the clean slab and the free atom, and is negative where the atom binds. A barrier for hopping is the highest saddle on the lowest route that was found from the adatom's lowest site to a copy of it, less that site's energy. A structure counts as rearranged, and not as a site, if an atom of the slab has left its place, or if the adatom lies over 2 Å below where it would touch the slab from above (by covalent radii).", "energies_eV": {"barrier for hopping, in the easiest direction": {"r²SCAN+rVV10": 0.098, "PBEsol": 0.091, "RPBE": 0.05}, "adsorption energy": {"r²SCAN+rVV10": -3.511, "PBEsol": -3.483, "RPBE": -2.7}}, "agreement_between_methods": ["The barrier for hopping spans 0.048 eV among these 3 methods, or 60% of their mean size.", "The adsorption energy spans 0.811 eV among these 3 methods, or 25% of their mean size.", "They agree on the sign of each energy that more than one of them gives."], "rates_per_second": {"about": "At 25, 100, 250 and 400 °C, for crossing one copy of that saddle from the site that its barrier counts from, by transition-state theory with no tunnelling or recrossing. Every method takes r²SCAN+rVV10's prefactors, which treat the adatom alone, on a held slab, as a quantum harmonic oscillator. The prefactors haven't been checked against measurements, and an error of 0.1 eV in a barrier changes a rate 49-fold at 25 °C and 5.6-fold at 400 °C.", "hopping, in the easiest direction": {"prefactor": "1.4e12, 1.4e12, 1.4e12, 1.4e12 (from vibrations of 1.6, 1.6 and 3.3 THz at the site, and 1.9 and 3.1 THz across the saddle)", "note": "The barrier is under 3 kT from 25 °C in RPBE, and from 100 °C in PBEsol, and from 250 °C in r²SCAN+rVV10. The motion is then no longer by separate hops, and the rate is only a scale.", "r²SCAN+rVV10": "3.1e10, 6.6e10, 1.6e11, 2.6e11", "PBEsol": "4.0e10, 8.2e10, 1.8e11, 2.9e11", "RPBE": "2.0e11, 2.9e11, 4.6e11, 5.8e11", "fastest_over_slowest": "6.5, 4.4, 2.9, 2.3"}}, "routes_in_r²SCAN+rVV10": {"barrier for hopping, in the easiest direction": "Routes of this height span the whole plane. On the corrected potential one of them has 2 moves, of 1.6 and 1.6 Å, and advances by (-2.7, 0.0) Å."}, "sites_and_saddles_in_r²SCAN+rVV10": {"lowest site": {"place": "an hcp hollow (above an atom of the second layer)", "nearest_neighbours_A": "3 Os at 2.81", "height_over_the_clean_slab's_outermost_atom_A": 2.28, "most_displaced_atom_of_the_slab": "Os, by 0.08 Å", "adatom's_Bader_charge_e": 0.45, "adatom's_Hirshfeld_moment_muB": 0.0, "change_in_the_work_function_eV": -0.46, "atoms_around_the_adatom_A": "In 0.00 0.00 0.00; Os 1.43 -0.83 -2.27; Os 0.00 1.66 -2.27; Os -1.43 -0.83 -2.27; Os 2.74 1.58 -2.29; Os 0.00 -3.16 -2.29; Os -2.74 1.58 -2.29"}, "saddle of the hop": {"energy_over_the_lowest_site_eV": 0.098, "place": "0.2 Å from a bridge", "nearest_neighbours_A": "2 Os at 2.77, 1 Os at 3.22", "height_over_the_clean_slab's_outermost_atom_A": 2.38, "most_displaced_atom_of_the_slab": "Os, by 0.07 Å", "adatom's_Bader_charge_e": 0.46, "adatom's_Hirshfeld_moment_muB": 0.0, "change_in_the_work_function_eV": -0.47, "adatom's_rough_share_of_the_motion_along_the_path": 0.99, "atoms_around_the_adatom_A": "In 0.00 0.00 0.00; Os -1.43 0.21 -2.37; Os 1.43 0.21 -2.37; Os 0.00 -2.18 -2.37; Os 0.00 2.60 -2.38; Os -2.73 -2.15 -2.38; Os 2.73 -2.15 -2.38"}, "other site 1": {"energy_over_the_lowest_site_eV": 0.078, "place": "an fcc hollow (above no atom of the second layer)", "nearest_neighbours_A": "3 Os at 2.84", "height_over_the_clean_slab's_outermost_atom_A": 2.34, "most_displaced_atom_of_the_slab": "Os, by 0.06 Å", "adatom's_Bader_charge_e": 0.46, "adatom's_Hirshfeld_moment_muB": 0.0, "change_in_the_work_function_eV": -0.47, "atoms_around_the_adatom_A": "In 0.00 0.00 0.00; Os 0.00 -1.63 -2.33; Os 1.41 0.82 -2.33; Os -1.41 0.82 -2.33; Os 2.73 -1.58 -2.35; Os -2.73 -1.58 -2.35; Os 0.00 3.16 -2.35"}}, "clean_surface": {"work_function_eV": {"r²SCAN+rVV10": 5.48, "PBEsol": 5.47, "RPBE": 5.2}, "top_layer's_d_band_centre_from_the_Fermi_level_eV": {"r²SCAN+rVV10": {"Os": -1.7}}}, "free_atom": {"moment_muB": {"r²SCAN+rVV10": 1.0, "PBEsol": 1.0, "RPBE": 1.0}}, "run_times": ["r²SCAN+rVV10 relaxation of a bulk metal in the DFT code (2 atoms): 18 s on 8 vCPUs (AMD EPYC).", "r²SCAN+rVV10 relaxation of a clean slab (64 atoms): 483 s on 16 vCPUs (AMD EPYC).", "search for sites and paths on the learned potential PET-MAD-S v1.6.0 (65 atoms): 110 s on 8 vCPUs (Intel Xeon).", "r²SCAN+rVV10 single points that steer the search in the DFT code, 2 runs (65 atoms): 15 to 17 s each on one H100.", "search for sites and paths on the learned potential PET-MAD-S v1.6.0, corrected to the DFT points so far, 2 runs (65 atoms): 152 to 306 s each on 8 vCPUs (AMD EPYC).", "r²SCAN+rVV10 points that settle a minimum, and its search for lower states, in the DFT code, 2 runs (65 atoms): 56 to 57 s each on one H100.", "r²SCAN+rVV10 points that settle a saddle, and its search for lower states, in the DFT code (65 atoms): 55 s on one H100.", "r²SCAN+rVV10 single point of a clean slab, with the search for lower states, in the DFT code (64 atoms): 1,715 s on 16 vCPUs (Intel Xeon).", "r²SCAN+rVV10 states of a free atom in the DFT code (1 atoms): 224 s on 8 vCPUs (AMD EPYC).", "r²SCAN+rVV10 single points for the adatom's vibrations in the DFT code, 2 runs (65 atoms): 25 to 41 s each on one H100.", "PBEsol relaxation of a bulk metal in the DFT code (2 atoms): 9 s on 8 vCPUs (AMD EPYC).", "PBEsol relaxation of a clean slab, 2 runs (64 atoms): 23 to 319 s each on 16 vCPUs (AMD EPYC).", "PBEsol single point of a clean slab, with the search for lower states, in the DFT code (64 atoms): 318 s on 16 vCPUs (AMD EPYC).", "PBEsol states of a free atom in the DFT code (1 atoms): 49 s on 8 vCPUs (AMD EPYC).", "PBEsol points that settle a minimum, and its search for lower states, in the DFT code, 2 runs (65 atoms): 26 to 39 s each on one H100.", "PBEsol points that settle a saddle, and its search for lower states, in the DFT code (65 atoms): 42 s on one H100.", "RPBE relaxation of a bulk metal in the DFT code (2 atoms): 9 s on 8 vCPUs (AMD EPYC).", "RPBE relaxation of a clean slab, 2 runs (64 atoms): 32 to 323 s each on 16 vCPUs (AMD EPYC).", "RPBE single point of a clean slab, with the search for lower states, in the DFT code (64 atoms): 361 s on 16 vCPUs (AMD EPYC).", "RPBE states of a free atom in the DFT code (1 atoms): 86 s on 8 vCPUs (AMD EPYC).", "RPBE points that settle a minimum, and its search for lower states, in the DFT code, 2 runs (65 atoms): 30 to 52 s each on one H100.", "RPBE points that settle a saddle, and its search for lower states, in the DFT code (65 atoms): 49 s on one H100."]}